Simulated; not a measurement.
{"formula": "CrNi6Cu", "space_group": "P4/mmm", "property": "magnetic ground state among collinear orders", "method": {"name": "r²SCAN", "program": "dft", "known_error": "On metals of V to Ni other than oxides and halides in our tests, it told rightly whether a magnet has a net moment or is an antiferromagnet in 82 of 96, made strong magnets' net moments 14% too large on average, and gave moments to 13 of 22 that have no magnetic order. Its competing phases and elements may have used any of our builds. Put on one zero, their energies agreed within 0.13 meV per atom in nine of ten, but about one magnetic run in fifty ended in another state."}, "notes": ["The moments are spins alone, and a site's is that within a sphere whose radius is about 0.4 of its atom's shortest bond.", "A label such as Ni1 counts that element's sites, in the structure's order.", "The polarisation is averaged over about 0.1 eV, and is negative since it favours the spin of the negative moments.", "Moments that are too large can reverse the polarisation's sign, as they do in iron.", "r²SCAN puts the magnetic metals Cr, Fe and Co too low in energy beside many of their compounds, so one that has been made can seem unstable, most of all where that element is among its competing phases.", "In our tests r²SCAN made most magnetic metals' net moments too large, a few by over half. A weak moment can be several times too large, and even a large one may not be real."], "caution": "Some of these results are doubtful; see the notes after them.", "values": {"magnetic_order": "ferrimagnetic", "kind_of_order_is_decided_in_this_method": true, "net_moment_μB_per_formula_unit": 0.03, "magnetisation_T": 0.005, "site_moments_μB": {"Cr": -2.38, "Ni1": 0.21, "Ni2": 0.65, "Ni3": 0.48}, "spin_polarisation_at_fermi_level_percent": -75, "list_of_orders": [{"order": "parallel spins on Cr with Ni2 and Ni3 opposed", "energy_meV_per_magnetic_atom": -31}, {"order": "spins opposed in all of the Cr–Cr pairs at 3.50 Å, none at 4.95 Å and all at 7.02 Å", "energy_meV_per_magnetic_atom": -23}, {"order": "spins opposed in none of the Cr–Cr pairs at 3.50 Å, none at 4.95 Å and all at 7.02 Å", "energy_meV_per_magnetic_atom": -20}, {"order": "spins opposed in all of the Cr–Cr pairs at 3.50 Å, none at 4.95 Å and none at 7.02 Å", "energy_meV_per_magnetic_atom": -9.7}, {"order": "parallel spins", "energy_meV_per_magnetic_atom": 0}]}, "structure": {"cell": {"a": 3.513, "c": 7.011}, "sites": [["Cr", "1a", 0, 0, 0], ["Ni", "1c", 0.5, 0.5, 0], ["Ni", "1d", 0.5, 0.5, 0.5], ["Ni", "4i", 0, 0.5, 0.2509], ["Cu", "1b", 0, 0, 0.5]], "relaxed_in": "r²SCAN", "starting_structure": "a calculated one from the Alexandria database"}, "ground_state": {"method": "r²SCAN", "program": "dft", "energy_above_hull_meV_per_atom": 31}, "notes_on_the_results": {"notes": ["By their coarse meshes of k-points, the list's energies can be several meV off.", "Spins are parallel out to 3.51 Å, and opposed in all of the Cr–Ni2 pairs at 4.30 Å and in none of the Cr–Cr pairs at 4.97 Å. That leaves out the Ni atoms with smaller moments.", "This is the lowest state found from nine collinear starts. The list's distances and energies, per magnetic atom, are from rougher runs with fewer k-points, on the structure relaxed from parallel spins. With the two compared states relaxed and with the full k-points, the best other state whose large spins aren't parallel lies 6.8 meV per magnetic atom higher. The list leaves out further states, from +0.2 up. The atoms that count as magnetic here are all of the Cr and 1/6 of the Ni."]}}